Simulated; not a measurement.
{"material": "amorphous SiO₂/largely crystalline HfO₂ with an oxide layer of 75% Na and 25% Ta", "family": "dipole layers between amorphous silica and largely crystalline hafnia", "design": {"dopant": "Na", "codopant": "Ta", "share": 25}, "added_cations_1e14_per_cm2": {"Na": 5.44, "Ta": 1.81}, "method": "Learned potentials made this structure. NEP89 quenched the two films, and PET-MAD relaxed them, and then, with every mass set to 25 u, melted the middle of the stack at 5000 K, held it at 3200 K for 4.5 ps, cooled it to 1400 K in 9 ps and then to 100 K, and relaxed it. r²SCAN at 500 eV (PAW, Γ point, dipole correction) then relaxed it for up to 12 steps, towards 0.12 eV/Å. Atoms tagged 0 stayed where the potentials put them, and those tagged 2 moved as one body. The undoped stacks' and crystalline oxides' values were calculated beforehand in the DFT code, with the same PAW files. A threshold shift is the vacuum step of a blank, which is the same stack with a layer of HfO₂, less this stack's.", "check_against_measurements": "This method missed its check: for six elements, differences between mean shifts were 0.32 V off, where 0.25 was allowed and predicting no change gives 0.44. That supports a large change's direction, and not its size. The other quantities are unchecked. No measured shift was compared for Na.", "limits": "There is no silicon channel, gate metal or fixed charge, and the layer was put at the interface by hand. The potentials have no explicit long-range electrostatics. PET-MAD's energies favour large dipoles more than r²SCAN's do, so it probably exaggerates differences between layers. The slab's free faces can set its gap. The melt's height is fixed by an assumed volume for each oxide, which the added thickness mostly repeats.", "note": "This is one small glass. Its step scatters from glass to glass by 0.6 to 1.2 V, depending on the layer, so only the mean of many is a prediction. A state's shares are as the DFT code divides it among the atoms, and another division would give other shares.", "zero_of_the_shifts": "The blank only adds HfO₂ to HfO₂, which should shift nothing, yet its vacuum step lies 0.26 ± 0.05 V from that of the stack with no layer, for an unknown cause. So the zero of these shifts is unsure by about that much, and those from the blank were mostly more negative than the measured ones.", "threshold_shift_of_all_cells_V": {"mean": -1.334, "standard_error": 0.088, "cells": 127, "mean_from_the_stack_with_no_layer": -1.066}, "r2SCAN": {"vacuum_step_hafnia_less_silica_eV": -0.358, "slab_gap_eV": 4.403, "highest_filled_state_shares": {"Si": 0.05, "O": 0.93, "Hf": 0.0, "Na": 0.02, "Ta": 0.0}, "lowest_empty_state_shares": {"Si": 0.06, "O": 0.51, "Hf": 0.18, "Na": 0.09, "Ta": 0.16}, "threshold_shift_V": -1.185, "largest_force_left_eV_per_angstrom": 0.094, "dopants": {"Na": {"effective_coordination_number": 3.56, "oxygen_bond_angstrom": 2.302, "share_of_its_oxygens_on_Si": 0.67, "share_of_its_oxygens_on_Hf": 0.28}, "Ta": {"effective_coordination_number": 4.53, "oxygen_bond_angstrom": 1.916, "share_of_its_oxygens_on_Si": 0.5, "share_of_its_oxygens_on_Hf": 0.4}}, "Si_O_Si_bridges": 42, "oxygens_on_one_Si": 12, "O_O_bonds": 0}, "structure_from_the_learned_potentials": {"cell_angstrom": [10.5, 10.5, 28.0], "elements": "Si O Si Si Si O O O O Si O O Si O O O O O Si O O Si O O Si Si O Si O Si O O O O Si O O Si O Si O O O Si Si O Si Si Si O Si O O O Si O O O O O O O O Si O O O O O Si O O Hf O Hf O O O O O O Hf O O O Hf Hf O Hf O O Hf Hf Hf O O Hf O Hf O O Hf Hf Hf O Hf O O O Hf O O Hf Hf Hf O O O O O O Hf O O Hf O O O O O O O O O O Hf O O Hf Hf O O O O Na Ta O O O O Na O O Ta Na Na O Na O Na", "tags": "0000100111000100000111001101100111011011100001101100001110011011110010002212121222122121222221112111211221222211221221211221112222211111121111111111111111111111", "positions_angstrom": [[8.664, 9.329, 6.015], [10.185, 8.838, 5.954], [7.684, 6.596, 5.868], [7.259, 2.282, 8.294], [7.757, 8.644, 11.493], [2.057, 10.131, 5.936], [5.978, 1.662, 7.501], [2.482, 4.956, 11.135], [3.945, 6.04, 12.996], [2.622, 2.315, 8.968], [9.453, 3.037, 5.022], [3.985, 9.291, 7.412], [4.941, 5.082, 6.042], [10.019, 1.606, 10.882], [10.035, 4.465, 7.271], [1.264, 8.725, 8.0], [8.048, 9.364, 7.535], [1.68, 3.224, 8.068], [7.469, 8.053, 8.335], [3.712, 9.665, 12.381], [3.368, 7.462, 9.101], [2.171, 9.332, 11.957], [6.226, 5.941, 5.525], [8.746, 0.332, 5.405], [5.125, 4.373, 9.034], [3.982, 4.978, 11.766], [8.416, 2.32, 7.179], [8.461, 1.202, 10.993], [4.038, 3.137, 9.162], [5.539, 1.998, 5.955], [4.389, 0.881, 5.684], [0.127, 5.52, 12.284], [0.98, 7.004, 10.16], [7.707, 1.348, 9.523], [3.386, 0.126, 6.726], [2.054, 1.805, 10.392], [0.354, 4.681, 9.702], [2.026, 5.938, 5.889], [8.395, 10.165, 11.474], [5.059, 9.928, 11.516], [6.623, 3.664, 8.918], [6.88, 1.986, 5.032], [7.811, 8.13, 5.267], [4.512, 8.522, 8.713], [0.859, 4.606, 8.185], [7.697, 2.238, 11.99], [0.966, 1.573, 11.662], [1.22, 8.806, 6.379], [0.96, 5.555, 10.953], [4.987, 5.219, 10.421], [9.922, 4.499, 5.642], [8.8, 5.603, 5.246], [1.813, 5.718, 7.49], [5.887, 7.891, 8.194], [7.624, 1.814, 18.312], [1.091, 2.426, 12.963], [6.212, 8.953, 12.08], [4.932, 5.23, 7.645], [3.539, 5.602, 5.423], [2.068, 9.288, 10.356], [1.155, 0.023, 12.328], [0.9, 5.006, 5.125], [4.826, 9.53, 9.936], [1.859, 8.048, 9.346], [7.78, 8.172, 9.9], [5.398, 0.977, 11.517], [4.967, 3.49, 5.731], [1.839, 7.519, 5.636], [1.856, 7.982, 12.806], [8.409, 1.913, 5.608], [7.998, 6.759, 7.483], [3.024, 1.074, 7.969], [6.296, 5.312, 21.453], [7.408, 3.562, 21.162], [9.85, 0.021, 18.852], [10.129, 0.059, 20.965], [6.145, 1.82, 19.03], [7.739, 1.812, 22.976], [3.58, 1.826, 19.05], [4.93, 1.809, 22.928], [10.128, 3.554, 20.96], [3.632, 0.059, 22.551], [4.563, 8.11, 14.755], [2.16, 0.058, 21.159], [7.41, 0.064, 21.163], [7.255, 8.684, 17.513], [1.044, 1.809, 21.441], [8.406, 6.917, 17.262], [1.046, 8.809, 21.444], [2.488, 8.81, 22.974], [2.487, 1.812, 22.967], [8.884, 3.559, 22.549], [1.046, 5.308, 21.442], [4.577, 3.652, 18.709], [8.773, 8.796, 18.902], [3.03, 0.143, 17.253], [6.297, 8.813, 21.451], [0.674, 7.038, 17.317], [7.167, 5.302, 17.744], [6.011, 5.3, 19.37], [4.88, 0.062, 20.968], [9.848, 7.014, 18.789], [9.885, 3.591, 18.875], [8.883, 0.061, 22.551], [7.741, 5.31, 22.978], [5.714, 9.725, 15.057], [10.182, 1.81, 22.921], [4.93, 5.31, 22.927], [2.158, 7.059, 21.16], [6.294, 1.812, 21.452], [6.648, 3.818, 13.919], [8.072, 3.251, 17.637], [3.633, 7.058, 22.552], [3.63, 3.559, 22.551], [4.558, 10.499, 18.751], [10.127, 7.058, 20.96], [4.93, 8.809, 22.924], [0.754, 8.868, 19.228], [2.487, 5.309, 22.973], [7.412, 9.015, 15.495], [3.177, 7.137, 17.331], [8.886, 7.059, 22.552], [7.74, 8.815, 22.978], [3.433, 8.875, 19.053], [1.982, 1.852, 17.735], [3.463, 5.328, 18.99], [4.879, 7.059, 20.968], [10.182, 5.307, 22.917], [4.879, 3.559, 20.969], [2.159, 3.561, 21.156], [10.182, 8.804, 22.92], [0.585, 3.523, 17.268], [1.918, 8.625, 15.368], [0.523, 0.21, 17.224], [0.803, 1.82, 19.333], [4.562, 7.123, 18.851], [0.783, 5.279, 19.243], [7.408, 7.063, 21.168], [1.96, 8.815, 17.489], [2.011, 5.378, 17.481], [8.82, 1.806, 19.438], [6.01, 8.863, 19.281], [5.648, 4.141, 17.107], [5.949, 7.023, 17.402], [8.321, 5.242, 12.358], [6.014, 2.443, 12.944], [8.401, 7.552, 12.388], [5.53, 9.983, 17.003], [4.486, 3.512, 12.329], [8.017, 0.387, 17.632], [4.907, 4.801, 15.042], [3.069, 3.532, 17.224], [8.747, 5.259, 19.094], [2.912, 7.34, 14.367], [1.249, 4.322, 13.832], [0.878, 0.374, 14.636], [5.714, 1.063, 14.215], [10.191, 7.435, 13.493], [2.339, 5.781, 15.273], [5.054, 1.139, 9.404]]}, "structure_after_r2SCAN": {"cell_angstrom": [10.5, 10.5, 28.0], "elements": "Si O Si Si Si O O O O Si O O Si O O O O O Si O O Si O O Si Si O Si O Si O O O O Si O O Si O Si O O O Si Si O Si Si Si O Si O O O Si O O O O O O O O Si O O O O O Si O O Hf O Hf O O O O O O Hf O O O Hf Hf O Hf O O Hf Hf Hf O O Hf O Hf O O Hf Hf Hf O Hf O O O Hf O O Hf Hf Hf O O O O O O Hf O O Hf O O O O O O O O O O Hf O O Hf Hf O O O O Na Ta O O O O Na O O Ta Na Na O Na O Na", "tags": "0000100111000100000111001101100111011011100001101100001110011011110010002212121222122121222221112111211221222211221221211221112222211111121111111111111111111111", "positions_angstrom": [[8.664, 9.329, 6.015], [10.185, 8.838, 5.954], [7.684, 6.596, 5.868], [7.259, 2.282, 8.294], [7.902, 8.731, 11.45], [2.057, 10.131, 5.936], [5.978, 1.662, 7.501], [2.582, 5.132, 11.106], [4.31, 6.39, 12.659], [2.664, 2.351, 8.941], [9.453, 3.037, 5.022], [3.985, 9.291, 7.412], [4.941, 5.082, 6.042], [10.163, 1.672, 10.709], [10.035, 4.465, 7.271], [1.264, 8.725, 8.0], [8.048, 9.364, 7.535], [1.68, 3.224, 8.068], [7.469, 8.053, 8.335], [3.829, 9.776, 12.305], [3.366, 7.483, 9.127], [2.269, 9.467, 11.885], [6.226, 5.941, 5.525], [8.746, 0.332, 5.405], [5.174, 4.372, 8.992], [4.115, 5.155, 11.646], [8.416, 2.32, 7.179], [8.624, 1.216, 10.859], [4.086, 3.153, 9.099], [5.539, 1.998, 5.955], [4.389, 0.881, 5.684], [0.224, 5.62, 12.311], [0.959, 7.109, 10.177], [7.772, 1.302, 9.449], [3.386, 0.126, 6.726], [2.194, 1.88, 10.398], [0.429, 4.752, 9.718], [2.026, 5.938, 5.889], [8.665, 10.178, 11.337], [5.164, 10.089, 11.44], [6.667, 3.669, 8.902], [6.88, 1.986, 5.032], [7.811, 8.13, 5.267], [4.512, 8.522, 8.713], [0.859, 4.606, 8.185], [7.855, 2.24, 11.838], [1.047, 1.693, 11.598], [1.22, 8.806, 6.379], [1.031, 5.656, 10.967], [5.094, 5.287, 10.307], [9.922, 4.499, 5.642], [8.8, 5.603, 5.246], [1.813, 5.718, 7.49], [5.887, 7.891, 8.194], [8.433, 2.264, 17.738], [1.086, 2.592, 12.873], [6.414, 9.279, 12.1], [4.932, 5.23, 7.645], [3.539, 5.602, 5.423], [2.142, 9.416, 10.279], [1.268, 0.161, 12.274], [0.9, 5.006, 5.125], [4.927, 9.529, 9.918], [1.87, 8.114, 9.363], [7.781, 8.182, 9.896], [5.42, 1.154, 11.346], [4.967, 3.49, 5.731], [1.839, 7.519, 5.636], [2.023, 8.066, 12.642], [8.409, 1.913, 5.608], [7.998, 6.759, 7.483], [3.024, 1.074, 7.969], [7.121, 5.767, 20.908], [8.232, 4.018, 20.617], [10.639, 0.471, 18.335], [10.954, 0.515, 20.42], [6.963, 2.27, 18.467], [8.563, 2.268, 22.431], [4.389, 2.262, 18.516], [5.754, 2.265, 22.383], [10.953, 4.01, 20.416], [4.456, 0.515, 22.006], [5.143, 8.309, 14.405], [2.984, 0.514, 20.614], [8.234, 0.52, 20.618], [8.054, 9.121, 16.964], [1.869, 2.264, 20.897], [9.226, 7.36, 16.69], [1.871, 9.265, 20.899], [3.312, 9.266, 22.429], [3.312, 2.267, 22.423], [9.708, 4.015, 22.004], [1.871, 5.764, 20.898], [5.397, 4.081, 18.186], [9.568, 9.245, 18.353], [3.828, 0.558, 16.764], [7.122, 9.269, 20.906], [1.467, 7.474, 16.873], [7.972, 5.744, 17.193], [6.828, 5.744, 18.827], [5.705, 0.518, 20.424], [10.616, 7.459, 18.278], [10.689, 4.025, 18.335], [9.708, 0.517, 22.006], [8.565, 5.766, 22.434], [6.348, 9.886, 14.545], [11.006, 2.266, 22.376], [5.755, 5.766, 22.382], [2.983, 7.515, 20.616], [7.118, 2.268, 20.907], [6.922, 4.06, 13.521], [8.911, 3.682, 17.053], [4.457, 7.514, 22.008], [4.454, 4.015, 22.007], [5.366, 10.912, 18.223], [10.951, 7.514, 20.416], [5.755, 9.264, 22.379], [1.546, 9.344, 18.721], [3.312, 5.765, 22.428], [8.15, 9.392, 14.93], [3.964, 7.553, 16.789], [9.711, 7.515, 22.007], [8.565, 9.271, 22.433], [4.246, 9.288, 18.55], [2.816, 2.282, 17.196], [4.279, 5.761, 18.484], [5.704, 7.515, 20.423], [11.006, 5.763, 22.373], [5.704, 4.015, 20.424], [2.984, 4.017, 20.611], [11.007, 9.26, 22.375], [1.384, 3.991, 16.71], [2.534, 9.071, 14.969], [1.302, 0.674, 16.726], [1.614, 2.294, 18.782], [5.372, 7.549, 18.311], [1.563, 5.694, 18.74], [8.233, 7.518, 20.623], [2.754, 9.249, 17.017], [2.781, 5.788, 17.036], [9.606, 2.256, 18.893], [6.831, 9.303, 18.753], [6.473, 4.554, 16.593], [6.761, 7.453, 16.87], [8.458, 5.371, 12.336], [6.177, 2.636, 12.722], [8.471, 7.635, 12.382], [6.27, 10.265, 16.484], [4.556, 3.712, 12.298], [8.812, 0.83, 17.066], [5.277, 5.052, 14.738], [3.894, 3.973, 16.69], [9.538, 5.693, 18.543], [3.417, 7.651, 14.058], [1.33, 4.453, 13.942], [0.904, 0.749, 14.476], [5.996, 1.318, 14.025], [10.334, 7.618, 13.497], [2.857, 6.078, 14.913], [4.976, 1.094, 9.274]]}, "run_times": ["melt and quench of 2 cells with the learned potential PET-MAD, 64 runs (160 atoms): 1,994 to 6,026 s each on 4 vCPUs (AMD EPYC, Intel Xeon).", "r²SCAN relaxation, 127 runs (160 atoms): 106 to 1,113 s each on 16 vCPUs (AMD EPYC, Intel Xeon).", "HSE06 single point, 4 runs (160 atoms): 590 to 739 s each on 16 vCPUs (AMD EPYC, Intel Xeon)."]}